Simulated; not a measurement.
{"formula": "K2Mg(CO3)2", "space_group": "R-3m", "property": "relaxed structure and ground state", "method": {"name": "optB86b-vdW", "program": "VASP 6.6.1", "in_general": "The crystal is relaxed with density functional theory in VASP, a plane-wave PAW code, using optB86b-vdW, a nonlocal van der Waals functional, with spin. DFT starts from a learned potential's guess (PET-MAD or PET-OMat) where that lies near the starting structure, and from the starting structure too where the guess goes far. A few collinear magnetic orders are tried wherever a moment survives, and the relaxation keeps the starting symmetry unless such an order lowers it. All this is at 0 K, for perfectly ordered crystals, without zero-point energy, spin–orbit coupling or a Hubbard U. VASP gives the energies, forces and stresses, and our own optimiser moves the atoms and the cell, with the stress corrected for the finite cutoff."}, "values": {"volume_Å3_per_atom": 12.0, "density_g_per_cm3": 2.8, "formation_energy_eV_per_atom": -2.049, "band_gap_eV": 4.1, "least_direct_gap_eV": 4.1, "magnetic_order": "none"}, "structure": {"cell": {"a": 5.178, "c": 17.056}, "sites": [["K", "6c", 0, 0, 0.2108], ["Mg", "3a", 0, 0, 0], ["C", "6c", 0, 0, 0.4047], ["O", "18h", 0.1447, 0.8553, 0.5939]], "relaxed_in": "optB86b-vdW", "starting_structure": "a calculated one from the Materials Project", "before_relaxation": {"space_group": "R-3m", "cell": {"a": 5.16, "c": 17.102}, "sites": [["K", "6c", 0, 0, 0.2105], ["Mg", "3a", 0, 0, 0], ["C", "6c", 0, 0, 0.4041], ["O", "18h", 0.1446, 0.8554, 0.5947]]}}, "notes_on_the_results": {"notes": ["Relaxed K₂Mg(CO₃)₂: space group R-3m, 11 atoms in the primitive cell, 12.00 Å³ per atom, 2.80 g/cm³", "Neighbours: K has 9 O (6 at 2.73 and 3 at 2.90 Å) and 4 C (3 at 3.11 and 1 at 3.31 Å) [3 more O at 3.57 Å]. Mg has 6 O at 2.10 Å [MgO₆ octahedron]. C has 3 O at 1.30 Å and 4 K (3 at 3.11 and 1 at 3.31 Å). O has 1 C at 1.30 Å, 1 Mg at 2.10 Å and 3 K (2 at 2.73 and 1 at 2.90 Å). The shortest K–K distance is 3.35 Å and K–Mg 3.60 Å.", "Formation energy: −2.049 eV per atom, from bcc K (space group Im-3m), hcp Mg (space group P6_3/mmc), graphite (space group P6_3/mmc) and O₂ molecules.", "Magnetism: no moments survive from a start with parallel spins.", "Band gap (optB86b-vdW): 4.10 eV, direct, at Γ."]}, "run_times": {"this_calculation": ["VASP, optB86b-vdW single point, 2 runs (11 atoms): 41 s (50 k-points, spin-polarised, light settings) and 53 s (196 k-points) on 16 vCPUs.", "The learned potential PET-OMat, finite-difference Hessian to precondition DFT's relaxation (11 atoms): 7 s on 4 vCPUs (Intel Xeon).", "VASP, optB86b-vdW relaxation (11 atoms, 50 k-points, 3 steps): 51 s on 16 vCPUs (AMD EPYC).", "VASP, optB86b-vdW single point with band energies (11 atoms, 108 k-points, bands at 68 k-points): 66 s on 16 vCPUs (AMD EPYC).", "Together these used 57 vCPU-minutes."]}}